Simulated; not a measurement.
{"material": "amorphous SiO₂/largely crystalline HfO₂ with an oxide layer of Mg", "family": "dipole layers between amorphous silica and largely crystalline hafnia", "design": {"dopant": "Mg", "codopant": null, "share": 50}, "added_cations_1e14_per_cm2": {"Mg": 7.26}, "method": "Learned potentials made this structure. NEP89 quenched the two films, and PET-MAD relaxed them, and then, with every mass set to 25 u, melted the middle of the stack at 5000 K, held it at 3200 K for 4.5 ps, cooled it to 1400 K in 9 ps and then to 100 K, and relaxed it. r²SCAN at 500 eV (PAW, Γ point, dipole correction) then relaxed it for up to 12 steps, towards 0.12 eV/Å. Atoms tagged 0 stayed where the potentials put them, and those tagged 2 moved as one body. A threshold shift is the vacuum step of a blank, which is the same stack with a layer of HfO₂, less this stack's.", "check_against_measurements": "This method missed its check: for six elements, differences between mean shifts were 0.32 V off, where 0.25 was allowed and predicting no change gives 0.44. That supports a large change's direction, and not its size. The other quantities are unchecked.", "limits": "There is no silicon channel, gate metal or fixed charge, and the layer was put at the interface by hand. The potentials have no explicit long-range electrostatics. PET-MAD's energies favour large dipoles more than r²SCAN's do, so it probably exaggerates differences between layers. The slab's free faces can set its gap.", "note": "This is one small glass. Its step scatters by about 0.8 V from glass to glass, so only the mean of many is a prediction. A state's shares are as the DFT code divides it among the atoms, and another division would give other shares.", "caution": "Some of these results are doubtful; see the notes after them.", "zero_of_the_shifts": "The blank only adds HfO₂ to HfO₂, which should shift nothing, yet its vacuum step lies 0.26 ± 0.05 V from that of the stack with no layer, for an unknown cause. So the zero of these shifts is unsure by about that much, and those from the blank were mostly more negative than the measured ones.", "threshold_shift_of_all_cells_V": {"mean": -0.404, "standard_error": 0.085, "cells": 128, "mean_from_the_stack_with_no_layer": -0.139}, "r2SCAN": {"vacuum_step_hafnia_less_silica_eV": -2.16, "slab_gap_eV": 3.823, "highest_filled_state_shares": {"Si": 0.05, "O": 0.94, "Hf": 0.0, "Mg": 0.02}, "lowest_empty_state_shares": {"Si": 0.0, "O": 0.4, "Hf": 0.6, "Mg": 0.0}, "threshold_shift_V": 0.319, "largest_force_left_eV_per_angstrom": 0.788, "dopants": {"Mg": {"effective_coordination_number": 4.26, "oxygen_bond_angstrom": 2.022, "share_of_its_oxygens_on_Si": 0.68, "share_of_its_oxygens_on_Hf": 0.52}}, "Si_O_Si_bridges": 41, "oxygens_on_one_Si": 14, "O_O_bonds": 0}, "structure_from_the_learned_potentials": {"cell_angstrom": [10.5, 10.5, 28.0], "elements": "Si O O O O Si Si O O O Si O Si O O Si Si O Si Si O O O O O O O Si O O Si O O O O O O O Si O Si Si O O Si O Si O O O O Si O O O O Si O O O Si O O Si O O Si O O Si Si Si O O O O Hf O O Hf Hf O O O O O Hf O O O O O Hf O O O Hf O O O O O O Hf O O Hf Hf Hf O O O O O Hf O O Hf Hf Hf O O Hf O O Hf O O O O Hf Hf O O Hf O Hf O Hf Hf O Hf Hf O O Mg O Mg Mg Mg Mg O Mg O O Mg O O Mg O", "tags": "1111101001001000110101010100110100111100100110101001001000011110010110111121112112111211121211222122111121221212211111122222212121221122221222221111111111111111", "positions_angstrom": [[9.007, 4.502, 11.486], [5.279, 10.003, 13.351], [4.102, 8.097, 11.736], [9.956, 10.156, 12.078], [6.218, 7.607, 14.097], [1.683, 9.349, 5.883], [9.122, 6.983, 9.549], [3.358, 4.165, 8.479], [4.925, 0.256, 5.64], [8.733, 8.422, 10.256], [9.61, 0.079, 6.067], [5.833, 0.377, 8.107], [1.48, 6.651, 14.6], [0.012, 7.313, 8.759], [5.95, 8.423, 5.311], [5.747, 9.278, 8.377], [7.748, 2.02, 9.902], [2.771, 10.143, 12.687], [7.364, 8.308, 6.155], [4.821, 1.768, 10.841], [2.105, 6.207, 7.726], [10.498, 4.182, 12.018], [8.967, 1.576, 5.889], [8.67, 1.601, 13.612], [4.511, 8.769, 7.432], [5.641, 8.49, 9.773], [7.072, 8.589, 7.738], [4.584, 9.181, 5.838], [8.086, 0.52, 10.489], [0.284, 5.764, 15.332], [1.116, 0.447, 8.188], [2.999, 6.417, 15.006], [8.209, 4.13, 6.579], [3.106, 8.949, 5.16], [7.626, 9.245, 12.52], [1.329, 6.327, 12.957], [6.161, 2.246, 10.054], [3.518, 2.085, 9.905], [8.014, 2.541, 6.811], [8.266, 6.064, 8.48], [8.56, 9.678, 11.255], [0.682, 6.831, 7.355], [0.907, 7.991, 6.276], [0.785, 1.605, 12.818], [4.192, 9.645, 12.094], [1.533, 2.036, 8.173], [9.985, 0.736, 13.35], [8.243, 2.182, 8.383], [1.835, 5.201, 10.466], [2.145, 10.183, 7.195], [6.48, 2.259, 6.404], [1.63, 2.648, 13.856], [10.131, 0.107, 7.625], [10.202, 5.732, 6.699], [9.19, 5.949, 10.784], [7.892, 6.78, 5.986], [8.597, 5.654, 6.93], [3.987, 2.076, 7.213], [8.492, 9.428, 5.748], [8.551, 3.208, 10.648], [1.414, 4.965, 12.046], [3.87, 6.488, 9.592], [8.066, 4.65, 12.776], [5.31, 1.259, 6.844], [0.48, 10.253, 5.189], [2.261, 3.842, 12.931], [3.064, 2.584, 8.411], [1.218, 10.405, 9.662], [5.938, 6.288, 11.347], [2.675, 5.5, 9.046], [4.931, 7.228, 10.576], [6.642, 9.147, 13.817], [0.438, 7.879, 18.188], [7.259, 0.107, 19.138], [1.987, 9.308, 21.026], [0.007, 2.668, 18.242], [7.195, 9.298, 17.415], [4.706, 0.118, 10.918], [8.986, 9.308, 21.025], [3.857, 9.488, 17.362], [1.928, 6.606, 18.774], [3.737, 8.982, 22.839], [3.534, 7.853, 18.512], [10.389, 0.04, 14.776], [0.229, 0.289, 19.232], [1.983, 1.335, 20.825], [0.498, 4.024, 16.745], [0.204, 5.54, 19.273], [3.769, 5.413, 19.217], [5.486, 4.056, 21.025], [5.554, 0.145, 17.28], [8.987, 4.06, 21.028], [5.493, 6.739, 18.647], [1.812, 10.295, 17.115], [3.736, 1.289, 22.779], [0.235, 6.541, 22.79], [3.738, 10.42, 21.308], [2.714, 1.667, 14.537], [7.237, 6.54, 22.784], [1.988, 4.059, 21.023], [3.677, 9.263, 15.435], [8.996, 10.496, 17.169], [3.635, 0.185, 19.086], [5.562, 1.597, 18.703], [0.239, 3.73, 22.838], [5.531, 8.092, 17.016], [5.486, 7.835, 22.415], [0.235, 10.422, 21.309], [7.142, 4.117, 17.116], [7.235, 3.73, 22.84], [0.494, 3.142, 14.921], [0.236, 8.983, 22.838], [8.984, 1.336, 20.828], [2.03, 5.24, 17.315], [3.758, 4.026, 17.641], [5.394, 2.895, 17.054], [7.408, 5.041, 15.249], [9.001, 1.427, 18.724], [8.997, 6.61, 18.664], [8.986, 7.836, 22.416], [8.988, 6.587, 20.831], [3.738, 6.539, 22.787], [5.486, 2.584, 22.414], [5.484, 1.335, 20.829], [0.236, 1.289, 22.781], [1.913, 1.395, 18.623], [7.234, 8.981, 22.839], [8.802, 7.882, 16.762], [5.484, 6.583, 20.831], [2.208, 2.764, 17.086], [8.986, 2.584, 22.414], [1.985, 7.837, 22.419], [9.127, 5.108, 17.276], [7.225, 5.411, 19.028], [0.237, 5.174, 21.316], [5.487, 9.306, 21.023], [3.737, 5.173, 21.314], [7.237, 1.288, 22.786], [0.096, 9.163, 16.68], [7.237, 5.172, 21.313], [1.985, 6.587, 20.834], [1.986, 2.584, 22.411], [7.238, 10.422, 21.312], [3.736, 3.73, 22.839], [5.346, 5.399, 17.171], [6.641, 5.927, 13.075], [7.241, 9.834, 15.167], [1.41, 0.25, 11.421], [2.118, 10.108, 14.633], [4.571, 7.473, 15.249], [4.45, 1.326, 13.835], [7.344, 2.664, 18.736], [8.898, 6.254, 15.619], [1.002, 8.209, 15.091], [8.271, 2.669, 16.184], [8.472, 0.883, 15.464], [7.286, 7.902, 18.865], [4.822, 2.335, 12.322], [8.395, 3.49, 14.324], [3.779, 2.664, 19.073]]}, "structure_after_r2SCAN": {"cell_angstrom": [10.5, 10.5, 28.0], "elements": "Si O O O O Si Si O O O Si O Si O O Si Si O Si Si O O O O O O O Si O O Si O O O O O O O Si O Si Si O O Si O Si O O O O Si O O O O Si O O O Si O O Si O O Si O O Si Si Si O O O O Hf O O Hf Hf O O O O O Hf O O O O O Hf O O O Hf O O O O O O Hf O O Hf Hf Hf O O O O O Hf O O Hf Hf Hf O O Hf O O Hf O O O O Hf Hf O O Hf O Hf O Hf Hf O Hf Hf O O Mg O Mg Mg Mg Mg O Mg O O Mg O O Mg O", "tags": "1111101001001000110101010100110100111100100110101001001000011110010110111121112112111211121211222122111121221212211111122222212121221122221222221111111111111111", "positions_angstrom": [[8.966, 4.624, 11.402], [5.294, 9.873, 13.063], [3.904, 8.141, 11.57], [9.956, 10.354, 11.845], [6.326, 7.65, 14.008], [1.683, 9.349, 5.883], [9.094, 7.065, 9.498], [3.358, 4.165, 8.479], [4.925, 0.256, 5.64], [8.725, 8.552, 10.076], [9.61, 0.079, 6.067], [5.833, 0.377, 8.107], [1.374, 6.944, 14.379], [0.012, 7.313, 8.759], [5.95, 8.423, 5.311], [5.747, 9.278, 8.377], [7.665, 2.117, 9.878], [2.818, 10.391, 12.498], [7.364, 8.308, 6.155], [4.796, 1.775, 10.843], [2.105, 6.207, 7.726], [10.468, 4.304, 11.915], [8.967, 1.576, 5.889], [8.634, 1.808, 13.345], [4.511, 8.769, 7.432], [5.665, 8.456, 9.77], [7.072, 8.589, 7.738], [4.584, 9.181, 5.838], [7.937, 0.608, 10.443], [0.16, 6.056, 15.088], [1.116, 0.447, 8.188], [2.909, 6.785, 14.775], [8.209, 4.13, 6.579], [3.106, 8.949, 5.16], [7.75, 9.233, 12.378], [1.23, 6.571, 12.756], [6.068, 2.381, 10.031], [3.373, 2.112, 10.003], [8.014, 2.541, 6.811], [8.266, 6.064, 8.48], [8.598, 9.786, 11.098], [0.682, 6.831, 7.355], [0.907, 7.991, 6.276], [0.755, 1.861, 12.602], [4.142, 9.689, 11.863], [1.533, 2.036, 8.173], [9.952, 0.939, 13.047], [8.243, 2.182, 8.383], [1.79, 5.259, 10.404], [2.145, 10.183, 7.195], [6.48, 2.259, 6.404], [1.494, 2.872, 13.75], [10.131, 0.107, 7.625], [10.202, 5.732, 6.699], [9.136, 6.102, 10.781], [7.892, 6.78, 5.986], [8.597, 5.654, 6.93], [3.987, 2.076, 7.213], [8.492, 9.428, 5.748], [8.481, 3.327, 10.579], [1.345, 5.146, 11.971], [3.897, 6.456, 9.531], [8.084, 4.77, 12.72], [5.31, 1.259, 6.844], [0.48, 10.253, 5.189], [2.207, 4.097, 12.928], [3.064, 2.584, 8.411], [1.233, 10.432, 9.668], [5.795, 6.29, 11.435], [2.675, 5.5, 9.046], [4.874, 7.229, 10.556], [6.688, 9.168, 13.571], [0.274, 8.135, 17.926], [7.105, 0.372, 18.743], [1.832, 9.563, 20.622], [-0.092, 2.943, 18.018], [7.038, 9.538, 17.062], [4.69, 0.138, 10.675], [8.831, 9.563, 20.621], [3.712, 9.773, 17.015], [1.795, 6.872, 18.395], [3.583, 9.236, 22.435], [3.377, 8.127, 18.158], [10.305, 0.278, 14.516], [0.055, 0.514, 18.799], [1.828, 1.59, 20.421], [0.356, 4.355, 16.539], [0.083, 5.739, 18.836], [3.628, 5.672, 18.832], [5.331, 4.311, 20.621], [5.412, 0.409, 16.892], [8.832, 4.315, 20.624], [5.326, 6.999, 18.261], [1.703, 10.539, 16.778], [3.581, 1.544, 22.375], [0.08, 6.796, 22.386], [3.583, 10.676, 20.904], [2.522, 1.848, 14.422], [7.082, 6.795, 22.38], [1.833, 4.314, 20.619], [3.626, 9.764, 15.047], [8.846, 10.687, 16.842], [3.517, 0.453, 18.71], [5.39, 1.842, 18.331], [0.084, 3.985, 22.434], [5.34, 8.366, 16.648], [5.331, 8.09, 22.011], [0.081, 10.678, 20.905], [6.98, 4.343, 16.87], [7.08, 3.985, 22.436], [0.253, 3.389, 14.716], [0.081, 9.238, 22.434], [8.829, 1.591, 20.424], [1.943, 5.526, 16.935], [3.628, 4.274, 17.266], [5.259, 3.127, 16.687], [7.274, 5.105, 15.004], [8.806, 1.742, 18.261], [8.855, 6.87, 18.276], [8.831, 8.091, 22.012], [8.833, 6.842, 20.427], [3.583, 6.794, 22.383], [5.331, 2.839, 22.01], [5.329, 1.59, 20.424], [0.081, 1.544, 22.377], [1.721, 1.666, 18.254], [7.08, 9.236, 22.435], [8.68, 8.087, 16.445], [5.329, 6.838, 20.427], [2.038, 3.05, 16.758], [8.832, 2.839, 22.01], [1.831, 8.092, 22.015], [8.956, 5.339, 16.934], [7.077, 5.659, 18.659], [0.082, 5.43, 20.912], [5.332, 9.561, 20.619], [3.582, 5.428, 20.91], [7.082, 1.543, 22.382], [-0.049, 9.429, 16.445], [7.082, 5.426, 20.909], [1.83, 6.842, 20.43], [1.832, 2.839, 22.007], [7.083, 10.677, 20.908], [3.581, 3.985, 22.435], [5.236, 5.634, 16.825], [6.528, 5.833, 13.119], [7.156, 10.0, 14.89], [1.854, 0.979, 11.114], [1.88, 10.339, 14.381], [4.476, 7.859, 14.818], [4.194, 1.027, 13.862], [7.138, 2.94, 18.499], [8.702, 6.484, 15.241], [0.902, 8.488, 14.864], [8.237, 2.735, 16.125], [8.371, 1.042, 15.129], [7.113, 8.139, 18.494], [4.755, 2.153, 12.367], [8.543, 3.623, 14.212], [3.632, 2.935, 18.708]]}, "notes_on_the_results": {"known_limit": "The melt's height was fixed by an assumed volume for each oxide, mostly near its crystal's, so the added thickness largely repeats that input, and says little about which volumes suit a glass. Also, the blank's own HfO₂ opens about two Si–O–Si bridges a cell, and leaves about four more oxygens on one Si, so a gain in bridges against the blank needn't mean that a layer makes any. "}, "run_times": ["melt and quench of 2 cells with the learned potential PET-MAD, 64 runs (160 atoms): 1,959 to 4,689 s each on 4 vCPUs (AMD EPYC, Intel Xeon).", "r²SCAN relaxation, 128 runs (160 atoms): 95 to 532 s each on 16 vCPUs (AMD EPYC, Intel Xeon).", "HSE06 single point, 4 runs (160 atoms): 400 to 609 s each on 16 vCPUs (AMD EPYC, Intel Xeon)."]}